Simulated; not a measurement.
{"property": "adsorption energy", "adsorbate": "Si(nPr)(OMe)3", "adsorbate_name": "trimethoxy(propyl)silane", "adsorbate_formula": "C6H16O3Si", "surface": "bare Cu₂O(111)", "definition": "The energy of the slab with one adsorbate, less those of the relaxed clean slab and the free adsorbate, so that a negative one means binding. It has no zero-point, thermal or spin–orbit term.", "method": "Plane-wave PAW DFT, with a dipole correction and Gaussian smearing of 0.01 eV, extrapolated to none. r²SCAN+rVV10 relaxed the slabs at a cutoff of 570 eV with the Γ point. rev-vdW-DF2, RPBE-D3, HSE06-D3 and ωB97M-V are self-consistent single points on those structures, at 510 eV (570 for ωB97M-V). D3 is the dftd3 library's, with zero damping for RPBE and Becke–Johnson damping for HSE06. The free adsorbate is in a box, at Γ, relaxed from a conformer that the learned potential OrbMol chose. The DFT code's cutoffs are the middle of a smooth edge, and its single points have its search for lower electronic states. The slab's runs have no spin, and that with the adsorbate was tested for a magnetic state.", "slab": "The slab was cut from the bulk crystal, with 4 trilayers, of which the lowest 2 are held. Its back is bare and relaxed. Its cell has 32 O and 64 Cu, and one adsorbate on one side, which is 0.81 per nm².", "search": "The learned potential PET-MAD with D3 and another learned potential proposed poses from 240 starts and 48 further moves. DFT took a few steps in 10 trials, and went on to relax 4. The search was for the whole molecule, and didn't look for its reactions, whose products may lie much lower. Starts were put in contact, so a barrier may lie between the gas and a structure here.", "known_errors": "Against 25 measured energies of small molecules on bare MgO, TiO₂ and ZnO, r²SCAN+rVV10 passed our check. It missed them by 0.12 eV on average (20% of their mean), always binding too strongly, and changes between like cases by 0.08 eV (23%). The other methods' errors in the energies were 9% in rev-vdW-DF2, 17% in RPBE-D3, 24% in HSE06-D3 and 19% in ωB97M-V. None of those adsorbates had Si, so this case counts as unchecked. In 76 adsorptions of molecules on silicon and, less often, its oxide and nitride, mostly weak ones, the mean differences from our values corrected to CCSD(T) were 8% (0.05 eV) for r²SCAN+rVV10, 10% for rev-vdW-DF2, 12% for ωB97M-V, 15% for RPBE-D3 and 17% for HSE06-D3. In 70 random cases, two searches that were at least as thorough as this one differed by over 0.05 eV in five (by up to 1.2 eV, or about 50%), and in a sixth only one of them found a minimum with the molecule whole. So a lower structure is missed in a few per cent or more. In 25 cases, 1.3 to 2 times the area moved the energy by 0.02 eV on average (1%), and 0.19 at most. In 27 cases on nine crystalline faces, a slab half as thick again moved it by 0.01 eV on average (1%) and 0.08 at most, but on rutile TiO₂(110) the thickness moved it by up to 0.3 eV (12%).", "notes": ["This is the stoichiometric face, whose singly bonded Cu have sunk sideways, 1.6 Å from their sites, and move easily. A face without them may be more stable, and wasn't tried.", "Relaxed again without the adsorbate, the slab ended 0.12 eV below its first form in r²SCAN+rVV10, and the energies count from that lower one. The search was then made again on the lowered slab, and its counts are of that second one."], "adsorption_energy_eV": {"r²SCAN+rVV10": -1.99, "rev-vdW-DF2": -1.58, "RPBE-D3": -1.87, "HSE06-D3": -2.36, "ωB97M-V": -2.5}, "agreement": "The 5 functionals agree on the sign. They span 0.92 eV, or 46% of r²SCAN+rVV10's value.", "log10_of_the_desorption_rate_per_s": {"about": "Only an estimate, which takes the binding energy for the barrier. Its prefactor of 1e16 per second is assumed, and could be off by two or three powers of ten. Each 0.1 eV of error in the energy is about another, and r²SCAN+rVV10 mostly binds too strongly, so the true rate is probably higher, and may lie outside the range. A reaction may come first.", "150 °C": {"r²SCAN+rVV10": -8, "range_over_the_functionals": [-14, -3]}, "300 °C": {"r²SCAN+rVV10": -1, "range_over_the_functionals": [-6, 2]}}, "in_r²SCAN+rVV10": {"geometry": {"about": "A bond here is a distance within 0.4 Å of the sum of two covalent radii, or 0.3 Å with H.", "binding": "2 of its O are each bonded to 1 Cu of the surface; its Si is bonded to 1 O of the surface.", "bonds_to_the_surface": {"adsorbate O (which had bonds to 1 C and 1 Si) to surface Cu (which had bonds to 1 O)": {"ang": [1.9, 1.9], "bond_index_ICOBI": [0.31, 0.31]}, "adsorbate Si (which had bonds to 1 C and 3 O) to surface O (which had bonds to 3 Cu)": {"ang": [1.71], "bond_index_ICOBI": [0.66]}}, "height_of_its_lowest_O_over_the_outermost_O_ang": 1.1, "its_most_changed_bonds_free_and_adsorbed_ang": {"Si–O": [[1.628, 1.898], [1.63, 1.87], [1.643, 1.649]], "Si–C": [[1.851, 1.874]], "C–O": [[1.421, 1.434], [1.418, 1.427], [1.418, 1.413]]}, "largest_move_in_the_slab_but_for_H_ang": {"Cu": 1.07}, "shortest_distance_to_its_periodic_images_ang": 4.52}, "parts_of_the_energy_eV": {"straining_the_slab": 1.2, "straining_the_adsorbate": 3.82, "between_its_periodic_images_without_the_slab": -0.01, "joining_the_two_in_those_shapes": -7.0}, "rVV10's_term_within_the_whole_eV": -0.8, "bader_charges_e": {"net_on_the_adsorbate's_atoms": 0.17, "at_its_closest_bonds_before_and_after": {"adsorbate O (which had bonds to 1 C and 1 Si)": [-1.42, -1.3], "surface Cu (which had bonds to 1 O)": [0.33, 0.58], "adsorbate Si (which had bonds to 1 C and 3 O)": [3.23, 3.2], "surface O (which had bonds to 3 Cu)": [-1.07, -1.39]}}, "dipole_of_the_free_adsorbate_debye": 1.21, "shift_of_the_vacuum_level_on_adsorption_eV": -0.77, "other_relaxed_structures": [{"binding": "2 of its O are each bonded to 1 Cu of the surface; its Si is bonded to 1 O of the surface.", "closest_bonds": ["adsorbate O (which had bonds to 1 C and 1 Si) to surface Cu (which had bonds to 1 O), 1.93 Å", "adsorbate O (which had bonds to 1 C and 1 Si) to surface Cu (which had bonds to 1 O), 1.95 Å"], "energy_from_the_same_zero_eV": -1.65}, {"binding": "1 of its O is bonded to 1 Cu of the surface.", "closest_bonds": ["adsorbate O (which had bonds to 1 C and 1 Si) to surface Cu (which had bonds to 1 O), 1.94 Å"], "energy_from_the_same_zero_eV": -1.65}], "structure": {"about": "In Å, from the slab's nearest atom, with z along the outward normal.", "cell_ang": [[11.965, 0.0, 0.0], [-5.982, 10.362, 0.0], [0.0, 0.0, 33.0]], "adsorbate": ["Si 0.01 0.56 1.62", "C -0.41 -3.39 3.16", "C -0.51 -2.20 2.22", "C 0.05 -0.89 2.81", "H -0.82 -4.29 2.70", "H 0.63 -3.59 3.42", "H -0.96 -3.20 4.09", "H 0.04 -2.44 1.29", "H -1.55 -2.05 1.92", "H -0.49 -0.65 3.73", "H 1.09 -1.06 3.11", "C -0.96 2.96 2.66", "O 0.06 2.10 2.19", "H -1.34 2.63 3.64", "H -1.80 3.04 1.97", "H -0.52 3.95 2.78", "C 2.66 1.21 2.46", "O 1.85 0.73 1.38", "H 2.25 0.86 3.41", "H 3.67 0.83 2.34", "H 2.67 2.31 2.47", "C -2.86 0.48 2.42", "O -1.88 0.62 1.39", "H -2.38 0.27 3.37", "H -3.43 1.40 2.52", "H -3.54 -0.34 2.16"], "nearest_atoms_of_the_slab": ["O 0.00 0.00 0.00", "Cu -2.52 1.12 -0.32", "Cu 2.56 1.21 -0.32", "Cu -1.55 4.28 -0.34", "O -3.10 4.80 0.45", "Cu -1.35 -1.17 -0.66", "Cu 1.41 -1.06 -0.66", "Cu 0.04 1.71 -0.89", "O -2.76 -2.37 -0.79", "Cu -4.38 -1.55 -0.43", "O -5.86 -0.78 0.26", "Cu 0.03 -4.69 -0.75", "O 3.35 4.57 0.40", "Cu -2.55 -4.16 -0.38", "O 0.08 3.59 -0.81", "Cu 1.80 4.06 -0.38", "Cu -4.40 3.82 -0.29", "O 2.89 -2.14 -0.78", "Cu 2.86 -3.91 -0.26", "Cu 4.55 -1.44 -0.35", "Cu -5.80 0.89 -0.41", "Cu 4.75 3.68 -0.26", "O -2.91 1.48 -2.09", "O 3.18 1.42 -2.05", "O 0.20 -3.58 -2.27"]}}, "orbital_levels_from_the_vacuum_eV": {"about": "A thin slab's edges differ from a thick crystal's, and may be those of either face. An empty level within 1.2 eV of the vacuum is left out.", "r²SCAN+rVV10": {"free_adsorbate": {"highest_filled": -6.64}, "clean_slab_on_the_mesh": {"highest_filled": -5.03, "lowest_empty": -4.17}, "with_the_adsorbate_on_the_mesh": {"highest_filled": -4.24, "lowest_empty": -3.32, "shares_of_those_on_the_adsorbate": [0.0, 0.0]}}, "HSE06": {"free_adsorbate": {"highest_filled": -7.42}, "clean_slab_on_the_mesh": {"highest_filled": -5.62, "lowest_empty": -3.61}, "with_the_adsorbate_on_the_mesh": {"highest_filled": -4.93, "lowest_empty": -2.85, "shares_of_those_on_the_adsorbate": [0.0, 0.01]}}}, "runs_below": "They are those on the slab with its adsorbate, and any that ran out of memory. The references' had like inputs, and are left out with their warnings. The first steps were stopped after six on purpose, which the DFT code can call a failure.", "run_times": ["relaxations with a learned potential, and not DFT, 2 runs (122 atoms): 47 to 65 s each on one shared H100.", "search for poses with the learned potential PET-MAD-S 1.6.0 and D3, 2 runs (122 atoms): 1,118 to 1,184 s each on 16 vCPUs (AMD EPYC, Intel Xeon).", "r²SCAN+rVV10 first steps from several poses in the DFT code, 6 runs (122 atoms): 242 to 1,163 s each on 8 vCPUs (AMD EPYC, Intel Xeon).", "r²SCAN+rVV10 relaxation, 8 runs (122 atoms): 96 to 1,363 s each on 8 vCPUs (AMD EPYC, Intel Xeon).", "run in the DFT code that needed more memory, 7 runs: 236 to 2,320 s each on 8 vCPUs (AMD EPYC, Intel Xeon).", "r²SCAN+rVV10 single point, 5 runs (122 atoms): 162 to 293 s each on 16 vCPUs (AMD EPYC, Intel Xeon).", "rev-vdW-DF2 and RPBE single points (122 atoms): 113 s on 8 vCPUs (Intel Xeon).", "HSE06 single point (122 atoms): 875 s on 8 vCPUs (AMD EPYC).", "ωB97M-V single point (122 atoms): 2,835 s on 16 vCPUs (Intel Xeon)."]}